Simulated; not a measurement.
{"formula": "Cu2MgSnTe4", "space_group": "I-4", "property": "surface energy and band edges", "of": {"face": "(1 0 3)", "terminations": ["Te, with Cu at 0.41 Å beneath it as cut", "Cu, with Te at 0.55 Å and Mg at 0.86 Å beneath it as cut"]}, "method": {"name": "r²SCAN+rVV10 on a slab, with HSE06 for the band edges that are marked so", "program": "dft", "known_error": "In our tests on ten faces, ionisation energies were on average 0.4 eV off in HSE06 and 0.8 in r²SCAN, and up to 1.1 and 1.7 too low (MgO), and seven faces' affinities 0.3 and 0.4 eV off on average, and up to 0.9 and 1.2; the surface energy is untested."}, "notes": ["The band edges given are the crystal's own.", "The surface stress is rough: in our test on one face of a metal, it went from 0.8 to 1.9 N/m with the mesh and the thickness.", "The cut breaks 4.4 Cu–Te (2.56 to 2.58 Å), 2.9 Sn–Te (2.80 Å) and 1.5 Mg–Te (2.77 Å) bonds per nm², for the two new faces together.", "The slab's two sides differ, so its energy and stress are their means, and any pair of numbers is in the order of the terminations.", "The slab is bare and stoichiometric. A learned potential (PET-OMat) chose its cut and starting positions, from which r²SCAN+rVV10 relaxed it, with its middle held. A reconstruction may have been missed.", "The remaining notes are on the crystal's structure and ground state.", "The ground state's two gaps alone don't show whether spin–orbit coupling has inverted the bands.", "r²SCAN+rVV10 puts Cu's and Ag's filled d levels too high, so such a compound's gap is typically 0.6 to 1.1 eV too narrow, and can close.", "With spin–orbit coupling a gap in r²SCAN+rVV10 is usually too narrow, unless the bands are inverted, so it needn't be nearer the real one than the gap without."], "caution": "Some of these results are doubtful; see the notes after them.", "values": {"mean_surface_energy_J_per_m2": 0.6, "ionisation_energy_eV": [5.26, 5.16], "electron_affinity_eV": [5.05, 4.95], "ionisation_energy_hse06_eV": [5.59, 5.51], "electron_affinity_hse06_eV": [4.88, 4.79], "work_function_eV": [5.3, 5.2], "mean_tensile_surface_stress_averaged_over_directions_N_per_m": 0.7, "outer_atoms_move_out_from_slab_middle_A": [{"Te": -0.2}, {"Cu": -2.13}]}, "structure": {"cell": {"a": 6.178, "c": 12.358}, "sites": [["Cu", "2a", 0, 0, 0], ["Cu", "2c", 0, 0.5, 0.25], ["Mg", "2b", 0, 0, 0.5], ["Sn", "2d", 0, 0.5, 0.75], ["Te", "8g", 0.2196, 0.2509, 0.1233]], "relaxed_in": "r²SCAN+rVV10", "starting_structure": "a calculated one from the Open Quantum Materials Database", "slab": {"atoms": 40, "thickness_A": 17.1, "surface_cell": {"a": 6.18, "b": 11.56, "gamma": 105.5}}}, "ground_state": {"method": "r²SCAN+rVV10", "program": "dft", "energy_above_hull_meV_per_atom": 30, "magnetic_order": "none"}, "notes_on_the_results": {"notes": ["Relaxing forms new Cu–Cu bonds of 2.51 Å.", "It moves Cu atoms by up to 2.4 Å, so the values are of a face that has rearranged, and may no longer end as it was cut.", "The slab has no gap, because its faces have states of their own or charge passes between them. Moments or a larger reconstruction could open a gap and lower the energy.", "HSE06 was run on a mesh that is coarse for a slab with no gap, so its band edges are less sure.", "The surface stress isn't converged with thickness: a thinner slab gives 0.5 N/m.", "The values leave out spin–orbit coupling, which takes the crystal's gap from 0.21 to 0.06 eV, and can move both band edges. If it inverts the bands, the real face may have states that cross the gap.", "Another cut of this face gives 0.56 J/m², as the mean of its two sides."]}, "run_times": {"this_property": ["The learned potential PET-OMat, first guess at the structure, which DFT may not use (8 atoms): 7 s on 4 vCPUs (AMD EPYC).", "The learned potential PET-OMat, screening and relaxations of candidate slabs, 5 runs (at most 128 atoms): from 56 s (1 face) to 3.6 min (14 faces) on 16 vCPUs, summing to 9.4 min.", "r²SCAN+rVV10 single point, 44 runs: from 15 s (16 atoms, 90 k-points) to 6.3 min (80 atoms, 32 k-points, cell with vacuum) on 16 vCPUs, summing to 67 min.", "r²SCAN+rVV10 single point, 5 runs (8 atoms): from 22 s (140 k-points) to 40 s (150 k-points) on 4 vCPUs, summing to 2.5 min.", "r²SCAN+rVV10 relaxation in a fixed cell, 14 runs (cell with vacuum): from 26 s (24 atoms, 9 k-points, 5 steps) to 7.3 min (80 atoms, 15 k-points, 11 steps) on 16 vCPUs, summing to 29 min.", "r²SCAN+rVV10 single point with band energies, 2 runs (bands at 17 k-points, cell with vacuum): 2.5 min (40 atoms, 45 k-points) and 3.8 min (64 atoms, 15 k-points) on 16 vCPUs (AMD EPYC).", "r²SCAN+rVV10 single point with band energies (8 atoms, 75 k-points, bands at 1 k-point): 11 s on 4 vCPUs (AMD EPYC).", "HSE06 single point with band energies (8 atoms, 75 k-points, bands at 2 k-points): 18 s on 16 vCPUs (AMD EPYC).", "HSE06 single point (8 atoms, 75 k-points): 53 s on 16 vCPUs (AMD EPYC).", "HSE06 single point with band energies (8 atoms, 75 k-points, bands at 3 k-points): 40 s on 16 vCPUs (AMD EPYC).", "HSE06 single point, 5 runs (cell with vacuum): from 1.7 min (24 atoms, 9 k-points) to 7.9 min (48 atoms, 6 k-points) on 16 vCPUs (AMD EPYC), summing to 21 min.", "Together these used 36 vCPU-hours.", "These runs were for 9 cuts of its faces together."]}}